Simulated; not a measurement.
{"formula": "Hf2IrPt", "space_group": "Cmcm", "property": "plasma frequency and Fermi velocity", "method": {"name": "r²SCAN", "program": "The DFT code and BoltzTraP2 26.3.1", "known_error": "In our tests on 28 metals, its plasma frequencies missed the measured ones by 13% in the median and were mostly too high, most of all in the magnets Fe and FeSn, at 1.7 and 2.6 times the measured."}, "notes": ["BoltzTraP2 interpolated the bands from 265 irreducible k-points. The sums over the Fermi surface are at 300 K, without spin–orbit coupling. The plasma frequency is Drude's, unscreened. All electrons are taken to have one mean free path λ, which isn't calculated. Correlations that make electrons heavier are left out."], "values": {"plasma_frequency_eV": 3.92, "rms_fermi_velocity_1e5_m_per_s": 4.68, "resistivity_times_mean_free_path_1e-16_ohm_m2": 16.5, "lowest_plasma_frequency_eV": 1.86, "highest_plasma_frequency_eV": 5.76, "resistivity_times_mean_free_path_along_best_axis_1e-16_ohm_m2": 7.87, "resistivity_times_mean_free_path_along_worst_axis_1e-16_ohm_m2": 57.3}, "structure": {"cell": {"a": 3.527, "b": 19.392, "c": 4.284}, "sites": [["Hf", "4c", 0, 0.0634, 0.25], ["Hf", "4c", 0, 0.8035, 0.25], ["Ir", "4c", 0, 0.6668, 0.25], ["Pt", "4c", 0, 0.4451, 0.25]], "relaxed_in": "r²SCAN", "starting_structure": "a calculated one from the Open Quantum Materials Database"}, "ground_state": {"method": "r²SCAN", "program": "dft", "energy_above_hull_meV_per_atom": 66, "magnetic_order": "none"}, "notes_on_the_results": {"notes": ["The plasma frequency is 5.76 eV along a, 3.09 along c and 1.86 along b, with a root mean square of 3.92. On their own k-mesh, these sums have 0.49 states per eV and atom at the Fermi level.", "The resistivity times λ is 7.87 × 10⁻¹⁶ Ω m² along a, 26.6 along c and 57.3 along b, with a harmonic mean of 16.5."]}, "run_times": {"this_property": ["r²SCAN single point with band energies (8 atoms, 384 k-points, bands at 108 k-points): 38 s on 4 vCPUs (Intel Xeon).", "r²SCAN single point with band energies, 2 runs (8 atoms, 384 k-points): 8 s (bands at 265 k-points) and 16 s (bands at 320 k-points) on 16 vCPUs (AMD EPYC).", "BoltzTraP2, band interpolation and Boltzmann transport, 2 runs (8 atoms, 7 bands): 5 s (108 irreducible k-points) and 5 s (265 irreducible k-points) on 4 vCPUs (AMD EPYC).", "Together these used 9.6 vCPU-minutes."]}}